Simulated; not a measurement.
{"formula": "Nd10S19", "space_group": "P4_2/n", "property": "point defect", "of": {"defect": "F on S's site", "site": ["S", "8g", 0.0532, 0.1482, 0.5619]}, "method": {"name": "r²SCAN supercell at one k-point, searched from several starting structures in PBEsol, corrected for its size, and set against HSE06's band edges", "program": "VASP 6.6.1, with our DFT code for the band edges and the permittivity, and pydefect 0.10.1 for the correction"}, "notes": ["Aligned by the mean electrostatic potential, HSE06's valence-band top lies 0.39 eV below r²SCAN's, and its conduction-band bottom 0.06 eV above r²SCAN's, whose gap is 0.75 eV with the supercell's settings. The 4f electrons of Nd are held in the core, so any band edge, level or trapping that they would bring is left out. Unless it is said below, a deep level stays put while those edges move, so its depth changes by that edge's shift.", "F₂ is taken as no richer than at 1000 K and 1 bar, and all else is at 0 K.", "Only the nearest neighbours are listed, so longer bonds may be left out.", "The remaining notes are on the crystal's structure and ground state.", "Nd is calculated as trivalent, with its 4f electrons held in the core, so their moment and levels are left out. Its PAW file is pslibrary's, regenerated with an added f projector that was set by agreement with VASP."], "caution": "Some of these results are doubtful; see the notes after them.", "structure": {"origin_choice": 2, "cell": {"a": 8.967, "c": 16.221}, "sites": [["Nd", "4e", 0.75, 0.25, 0.1142], ["Nd", "8g", 0.0408, 0.1517, 0.3774], ["Nd", "8g", 0.0557, 0.1455, 0.8973], ["S", "2a", 0.25, 0.25, 0.25], ["S", "4e", 0.75, 0.25, 0.4342], ["S", "8g", 0.0298, 0.6978, 0.2509], ["S", "8g", 0.049, 0.1517, 0.0737], ["S", "8g", 0.0532, 0.1482, 0.5619], ["S", "8g", 0.0779, 0.612, 0.7501]], "relaxed_in": "r²SCAN", "starting_structure": "a calculated one from the Materials Project"}, "values": {"host_band_gap_eV": 1.19, "stable_charges": [1, 0], "transition_levels": [{"charges": "+1/0", "above_valence_band_eV": 1.17, "below_conduction_band_eV": 0.02, "kind": "shallow donor"}], "formation_energy_with_fermi_level_at_valence_band_top_eV": {"+1": 0.7, "0": 1.87}, "formation_energy_with_fermi_level_in_mid_gap_eV": 1.29, "growth_for_these_energies": {"favours_the_defect": "most", "chemical_potentials_from_elements_at_0_K_eV": {"F": -4.24, "S": -0.25}, "in_equilibrium_with": ["solid Nd₂S₃ from the Materials Project", "solid NdSF from the Materials Project"]}}, "ground_state": {"method": "r²SCAN", "program": "our DFT code", "energy_above_hull_meV_per_atom": 0, "magnetic_order_without_4f_moments": "none"}, "notes_on_the_results": {"notes": ["Charges from +1 to −1 were calculated, in a supercell of 116 atoms whose images lie 12.7 Å apart. There, at one mean-value k-point, away from Γ, VASP relaxed twelve defect structures with PBEsol, and then, with r²SCAN, the best at each charge that the defect held. A relaxation stops, often at its first step in the second functional, once it is predicted to gain under 4 meV more in the first or 8 meV in the second, and that gain is counted. One that runs out of steps may have up to 50 meV left. The size correction (after Kumagai and Oba) uses a static permittivity of 15.8 to 18.9 by axis. Of three sites it is on the one that is lowest at a charge of +1, by 0.02 and 0.15 eV in PBEsol. Its other charges were started only there, and on another site its levels may differ. Of the six sites that S has, only three were calculated.", "The level (+1/0) is shallow: no deeper state of its electron was found by a search that began in PBEsol, and a hydrogen-like model with a calculated band mass of 0.39 free-electron masses binds it by roughly 0.017 eV.", "At a charge of +1, it has 2 Nd at 2.35 to 2.37 Å and 2 S at 3.18 to 3.51 Å, where S had 5 Nd at 2.86 to 2.99 Å and 3 S at 3.42 to 3.46 Å (of which 3 Nd are now 3.56 Å away and 1 S is now 3.92 Å away), and lies 0.8 Å off the site.", "At a charge of −1 the extra electrons spread widely from each of the search's usual starting structures that settled in PBEsol, whose conduction band lies too low. So four distorted starting structures were relaxed again at a k-point where that band lies 0.86 eV higher. The lowest structure that kept those electrons localised gave no such state back at the usual k-point, with its atoms held. A DX centre isn't ruled out.", "The remaining notes are on the crystal's structure and ground state.", "At its size, the gap in r²SCAN is typically 20 to 40% too narrow, by our tests, and can be under half the real one."], "on_the_method": {"known_error": "Twenty donors' levels were 0.15 eV from measured ones on average, but the seven deeper than 0.1 eV were 0.4 off and the worst 1.4; formation energies were 0.5 eV off for Schottky and Frenkel pairs, nearly all in halides, and a like calculation of neutral oxygen vacancies was 0.8 eV off."}}, "run_times": {"this_property": ["Our DFT code, r²SCAN single point (58 atoms, 8 k-points): 35 s on 4 vCPUs (AMD EPYC).", "Our DFT code, HSE06 single point (58 atoms, 4 k-points): 3.5 min on 32 vCPUs (AMD EPYC).", "Our DFT code, r²SCAN single point with band energies (58 atoms, 18 k-points, bands at 4 k-points): 19 s on 16 vCPUs (AMD EPYC).", "Our DFT code, r²SCAN DFPT Γ-point phonons, permittivity and Born charges with their ground state (58 atoms, 36 k-points, 144-point k-mesh for the field's response in a reduced basis): 18 min on one H100 GPU.", "pydefect, finite-size charge corrections, 12 runs: 2 to 3 s each on 4 vCPUs (AMD EPYC), summing to 31 s.", "Its runs, timed or not, include those on the perfect crystal, and any on an element, but not those behind its hull of competing phases."]}}